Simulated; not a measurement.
{"formula": "FeSe2O5", "space_group": "Pbcn", "property": "relaxed structure and formation energy", "method": {"name": "r²SCAN+U (U = 2.5 eV on Fe)", "program": "dft", "known_error": "On oxides and halides with a U in our tests, it missed measured formation enthalpies by 0.03 eV per atom and volumes by 1% on average. Its competing phases and elements may have used any of our builds. Put on one zero, their energies agreed within 0.13 meV per atom in nine of ten, but about one magnetic run in fifty ended in another state."}, "notes": ["A learned potential took the relaxation's first steps, and DFT finished it. No distortion of lower symmetry was looked for, except any that an order of spins or orbitals brings, so the crystal may be unstable against one.", "The hull is built from a list of measured and predicted phases of these elements, in the same method. Most of those were relaxed by a learned potential and then loosely by DFT, which in a few left the potential's cell as it was.", "The energies of the metals with a U, and of O₂, F₂ and Cl₂, each have a shift that is fitted to measured formation enthalpies.", "A label such as O1 counts that element's sites, in the structure's order.", "The formation energy is relative to Fe's fitted energy, trigonal Se and O₂'s fitted energy.", "In our tests on oxides, the gap in r²SCAN with a U missed measured ones by 0.5 eV on average, and was about as often too wide as too narrow.", "r²SCAN+U can choose the wrong magnetic order, or give one to a crystal that really has none."], "caution": "Some of these results are doubtful; see the notes after them.", "values": {"formation_energy_eV_per_atom": -1.08, "energy_above_hull_meV_per_atom": 32, "band_gap_eV": 2.32, "gap_is_direct": false, "least_direct_gap_eV": 2.37, "density_g_per_cm3": 4.39, "volume_Å3_per_atom": 13.9, "magnetic_order": "antiferromagnetic", "kind_of_order_is_decided_in_this_method": true, "net_moment_μB_per_formula_unit": 0.0, "dimensions_of_bonding": 3, "is_polar": false, "nearest_neighbours_Å": {"Se–O": 1.67, "Fe–O": 2.12}, "neighbours": {"Fe": "6 O (2 at 2.12, 2 at 2.14 and 2 at 2.16 Å) [FeO₆ octahedron, angles 77 to 107°]", "Se": "3 O (1 at 1.67, 1 at 1.70 and 1 at 1.84 Å) [SeO₃ trigonal pyramid]", "O1": "2 Se at 1.84 Å (122° apart)", "O2": "1 Se at 1.70 Å and 2 Fe at 2.12 and 2.16 Å", "O3": "1 Se at 1.67 Å and 1 Fe at 2.14 Å (Se–O–Fe 128°)"}, "shortest_distances_of_other_pairs_Å": {"Fe–Fe": 3.34}, "lowest_mixture_of_other_formulas": [{"formula": "Fe2(SeO3)3", "space_group": "P6_3/m", "share_of_atoms": 0.729, "formation_energy_eV_per_atom": -1.183}, {"formula": "Fe2Se6O15", "space_group": "P2_1/c", "share_of_atoms": 0.24, "formation_energy_eV_per_atom": -1.042, "structure_is_from": "the Materials Project"}, {"formula": "Se", "share_of_atoms": 0.031}], "energy_above_that_mixture_meV_per_atom": 32}, "structure": {"cell": {"a": 6.804, "b": 10.526, "c": 6.21}, "sites": [["Fe", "4c", 0, 0.0584, 0.25], ["Se", "8d", 0.1321, 0.3452, 0.0354], ["O", "4c", 0, 0.4301, 0.25], ["O", "8d", 0.1558, 0.0709, 0.5523], ["O", "8d", 0.1919, 0.2099, 0.1589]], "relaxed_in": "r²SCAN+U (U = 2.5 eV on Fe)", "before_relaxation": {"source": "a calculated one from the Alexandria database", "space_group": "Pbcn", "cell": {"a": 6.917, "b": 10.694, "c": 6.308}, "sites": [["Fe", "4c", 0, 0.0607, 0.25], ["Se", "8d", 0.1361, 0.3454, 0.0396], ["O", "4c", 0, 0.4323, 0.25], ["O", "8d", 0.1527, 0.0697, 0.5537], ["O", "8d", 0.1957, 0.211, 0.1669]]}}, "notes_on_the_results": {"notes": ["Through its 6 O, Fe shares edges with 2 Fe, and corners with 6 Se. Through its 3 O, Se shares corners with 3 Fe and 1 Se (Se–O–Se 122°).", "Another structure of this formula, one built by analogy with a form of MnSe₂O₅, in space group C2/c, lies 8 meV per atom above the crystal.", "Occupations of the d shells' natural orbitals, out of 1 for each spin, with U = 2.5 eV on Fe: Fe, majority 1.00 × 2, 0.99 × 3 and minority 0.98, 0.10, 0.09, 0.03 × 2.", "The electrons with a U may settle in several states, and this is the lowest that a search found in this cell.", "The band gap is indirect, from a point near k = (0.17, 0.11, 0.47) to Γ. The least direct gap lies at Γ. Here k is in the reciprocal axes of the conventional cell."]}, "run_times": {"relaxation_and_ground_state": ["The learned potential PET-OMat, first guess at the structure, which DFT may not use (32 atoms): 11 s on 4 vCPUs (AMD EPYC).", "r²SCAN+U single point, 8 runs (32 atoms, 24 k-points): from 14 s (light settings) to 44 s (spin-polarised) on 4 vCPUs (AMD EPYC), summing to 4.7 min.", "r²SCAN+U single point, 14 runs (spin-polarised): from 11 s (32 atoms, 18 k-points, light settings) to 63 s (32 atoms, 90 k-points) on 16 vCPUs (AMD EPYC), summing to 6.0 min.", "r²SCAN+U search for the lowest filling of the orbitals, 2 runs (32 atoms, 8 k-points, spin-polarised, light settings): 44 s to 8.9 min each on 4 vCPUs (AMD EPYC).", "r²SCAN+U relaxation (32 atoms, 24 k-points, spin-polarised, 7 steps): 29 s on 16 vCPUs (AMD EPYC).", "r²SCAN+U single point with band energies, 2 runs (32 atoms, 90 k-points, spin-polarised): 36 s (bands at 20 k-points) and 66 s (bands at 76 k-points) on 16 vCPUs (AMD EPYC).", "Together these used 3.2 vCPU-hours."]}}